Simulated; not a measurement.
{"step": "N• + H₂ → N–H + H", "site": "a dangling bond on N, backed by three Ga", "place": "1.1 Å into the GaN from interface 2, the N face, (000-1), of GaN under Al₂O₃", "stack": "Al₂O₃ on GaN(0001)", "series": ["the step X• + H₂ → X–H + H (X is the site's own atom), at the dangling bonds in a stack of Al₂O₃ on GaN(0001)", "X• + H₂ → X–H + H (X is the site's own atom), at the dangling bond that H168 leaves in a stack of Al₂O₃ on Al₀.₂₅Ga₀.₇₅N(0001), and in stacks of the same bonding, by the channel's share of Al"], "model": "The clean cell has 285 atoms and is 11.5 × 11.5 Å in the plane. It repeats 13 Å of GaN and 11 Å of amorphous Al₂O₃, with no vacuum. The cell is a periodic stack of 13 Å of GaN(0001), at its own r²SCAN lattice in the plane, and 11 Å of amorphous Al₂O₃, of about 3.2 g/cm³. The channel's two faces have 14 Ga–O, 12 N–Al, 3 N–H and 1 Ga–H bonds. The film has just enough oxygen to close every shell. The learned potentials NEP89 and PET-MAD melted the film and cooled it over about 110 ps, with restraints that kept the faces' chosen bonds, the layers and a small dipole, and hindered its crystallising. It was chosen from several such quenches for a clean gap and a weak field in the channel, in r²SCAN. r²SCAN made and undid 24 defects in it, to let it settle, and relaxed its atoms and its period. A real interface has many local structures, and this is only one model. The disorder of so small a cell leaves a built-in field of about 0.9 V/nm in the film, in HSE06, which shifts its levels with depth. The Al₂O₃ has partly ordered, following the crystal, with its O in five planes, so it is no true glass, though its band edges are taken as the glass's.", "method": "Plane-wave PAW DFT in our DFT code, with waves that fade out about a cutoff of 510 eV and end at 561, the one k-point (¼, ¼, ¼) and 0.01 eV of Gaussian smearing. A model of springs sketched routes for this step, with its possible partners and the sides from which they meet. PET-MAD and another learned potential followed those, and proposed 2 routes. The meta-GGA r²SCAN took a single point at each one's top, and relaxed the ends of the lowest 1, with all atoms free in a fixed lattice. It ran a climbing-image nudged elastic band of five inner images on 1 of them. The screened hybrid HSE06 then relaxed that route's ends and band again. The values in the double range-separated hybrid HISS and the long-range corrected hybrid LC-ωPBE are single points on HSE06's structures. The values in r²SCAN+rVV10 and the GGA RPBE are single points on r²SCAN's structures. The periodic images of each stage's fitted dipole are removed by this study's own model of layered dielectrics. Every functional's start, top and end were solved with a search for lower electronic states. This is one step at one site of one model, and another mechanism can be lower. The energies have no vibrations, tunnelling or temperature.", "known_errors": "Against 10 measured activation energies of H₂'s reaction with dangling bonds and of the H's loss, with zero-point terms, HSE06 was 0.35 eV off on average (16% of their size). That missed our marks, but beat predicting no change between like cases. The others' mean misses were: HISS 0.36 eV (17%), r²SCAN 0.39 eV (18%). At the Si and Ge of a channel, its barriers counted from H₂ in the gas were on average 0.33 eV too low (21%), and its energies to free an H atom 0.48 eV too high (18%). Some of the measured barriers count from H₂ dissolved in the oxide, which could move that first error by 0.1 eV (6%) either way. Those are all in Si, SiGe, SiC or SiO₂, and no other material's, passivant's or step's energy was checked. In 162 cases drawn at random, a wider search from another seed found a top over 0.1 eV lower in r²SCAN for 11, by up to 1.05 eV (65% of its barrier). In 124 cases, VASP's r²SCAN barrier on the same structures differed by 0.01 eV on average (0.9%). A site alone was relaxed once from the clean stack's structure, with no search for lower forms. ", "notes": ["In HSE06 and r²SCAN the start reacted as it relaxed, so it was relaxed again with N6–H286 held apart, at about a learned potential's distance. It is no minimum, and energies that count from it depend on that distance.", "In HSE06 and r²SCAN the H that is given off ends bonded to Al202, and not as a free atom.", "In HSE06 and r²SCAN the program warned that the band's barrier is doubtful.", "In HSE06 and r²SCAN no point of the path is higher than its start, which stands for the top."], "conventions": "The reaction energy is the end's less the start's. Each is this route's own local minimum, with the reactants or the products side by side, and their lowest form can lie well under it. Atoms keep their numbers in the clean stack, but for added ones and the site's own H, which follow those, and z runs across the layers. Each near atom is given in one periodic image, so a bond may cross the cell's edge. An IAO charge is an atom's charge in our DFT code's intrinsic atomic orbitals.", "bonds_in_HSE06": {"broken": ["H286–H287"], "formed": ["N6–H286", "Al202–H287"]}, "barrier_eV": {"HSE06": 0.0, "HISS": 0.0, "LC-ωPBE": 0.0, "r²SCAN": 0.0, "r²SCAN+rVV10": 0.0, "RPBE": 0.0}, "reverse_barrier_eV": {"HSE06": 0.84, "HISS": 0.74, "LC-ωPBE": 0.88, "r²SCAN": 0.76, "r²SCAN+rVV10": 0.77, "RPBE": 0.79}, "reaction_energy_eV": {"HSE06": -0.84, "HISS": -0.74, "LC-ωPBE": -0.88, "r²SCAN": -0.76, "r²SCAN+rVV10": -0.77, "RPBE": -0.79}, "eV over the neutral dangling bond alone and H₂ in the gas": {"start": {"HSE06": 0.68, "HISS": 0.63, "LC-ωPBE": 0.71, "r²SCAN": 0.6, "r²SCAN+rVV10": 0.48, "RPBE": 1.05}, "top": {"HSE06": 0.68, "HISS": 0.63, "LC-ωPBE": 0.71, "r²SCAN": 0.6, "r²SCAN+rVV10": 0.48, "RPBE": 1.05}, "end": {"HSE06": -0.16, "HISS": -0.11, "LC-ωPBE": -0.17, "r²SCAN": -0.16, "r²SCAN+rVV10": -0.29, "RPBE": 0.26}}, "eV over the neutral passivated site alone and a free H atom": {"start": {"HSE06": 1.0, "HISS": 0.98, "LC-ωPBE": 1.11, "r²SCAN": 0.73, "r²SCAN+rVV10": 0.66, "RPBE": 1.06}, "top": {"HSE06": 1.0, "HISS": 0.98, "LC-ωPBE": 1.11, "r²SCAN": 0.73, "r²SCAN+rVV10": 0.66, "RPBE": 1.06}, "end": {"HSE06": 0.16, "HISS": 0.24, "LC-ωPBE": 0.23, "r²SCAN": -0.03, "r²SCAN+rVV10": -0.11, "RPBE": 0.27}}, "reaction_energy_between_the_separated_parts_eV": {"HSE06": -0.32, "HISS": -0.34, "LC-ωPBE": -0.4, "r²SCAN": -0.12, "r²SCAN+rVV10": -0.17, "RPBE": -0.02}, "agreement_of_the_functionals": {"spread_of_the_barrier": "0.00 eV, where HSE06's barrier is 0.00 eV", "all_give_the_reaction_energy_one_sign": true}, "paths": {"HSE06": {"distance_along_it_angstrom": [0.0, 0.35, 0.69, 1.04, 1.39, 1.79, 2.11], "uncorrected_energy_eV": [0.0, -0.03, -0.39, -0.62, -0.65, -0.78, -0.84], "lengths_angstrom": {"N6–H286": [1.96, 1.58, 1.14, 1.03, 1.03, 1.02, 1.02], "Al202–H287": [2.75, 2.79, 2.76, 2.71, 2.44, 2.08, 1.91], "H286–H287": [0.76, 0.81, 1.1, 1.55, 1.69, 1.89, 2.02]}}, "r²SCAN": {"distance_along_it_angstrom": [0.0, 0.39, 0.7, 1.01, 1.42, 1.76, 2.08], "uncorrected_energy_eV": [0.0, -0.06, -0.38, -0.56, -0.6, -0.71, -0.76], "lengths_angstrom": {"N6–H286": [1.96, 1.53, 1.12, 1.04, 1.03, 1.02, 1.02], "Al202–H287": [2.74, 2.78, 2.76, 2.7, 2.36, 2.05, 1.91], "H286–H287": [0.76, 0.83, 1.13, 1.52, 1.72, 1.91, 2.01]}}}, "hydrogen's_vibrations_in_r²SCAN": {"moving_atoms_with_all_others_held": ["H286", "H287"], "harmonic_modes_per_cm": {"start": [318, 441, 545, 664, 739, 3972], "top": [318, 441, 545, 664, 739, 3972], "end": [463, 634, 933, 969, 990, 3305], "H₂ in the gas": [4437]}, "zero_point_energy_to_add_eV": {"barrier": {"H": 0.0, "D": 0.0}, "top_over_H₂_in_the_gas": {"H": 0.14, "D": 0.1}, "reverse_barrier": {"H": -0.038, "D": -0.027}, "reaction_energy": {"H": 0.038, "D": 0.027}}}, "electrons_in_HSE06": {"gap of GaN, eV": 3.21, "start": {"iao_charges": {"H286": 0.01, "H287": 0.04, "N6": -0.6}, "hirshfeld_spins": {"N6": 0.7}, "localised orbitals over the valence edge of GaN": [{"eV": 2.36, "spin": "down", "filling": 0.0, "largest_shares": {"N6": 0.6}}]}, "top": {"iao_charges": {"H286": 0.01, "H287": 0.04, "N6": -0.6}, "hirshfeld_spins": {"N6": 0.7}, "localised orbitals over the valence edge of GaN": [{"eV": 2.36, "spin": "down", "filling": 0.0, "largest_shares": {"N6": 0.6}}]}, "end": {"iao_charges": {"H286": 0.3, "H287": 0.02, "N6": -0.81}, "hirshfeld_spins": {"H287": 0.38, "O219": 0.26, "Al202": 0.08}, "localised orbitals over the valence edge of GaN": [{"eV": 0.32, "spin": "up", "filling": 1.0, "largest_shares": {"H287": 0.42, "O219": 0.28, "O249": 0.07}}, {"eV": 3.5, "spin": "down", "filling": 0.0, "largest_shares": {"H287": 0.41, "O219": 0.19}}]}}, "ends_in_HSE06": {"start": [{"atom": "H286", "bonds_angstrom": {"H287": 0.757}}, {"atom": "H287", "bonds_angstrom": {"H286": 0.757}}, {"atom": "N6", "bonds_angstrom": {"Ga24": 1.927, "Ga20": 1.932, "Ga27": 1.932}, "bond_angles_degrees": [116.6, 117.1, 118.9]}], "end": [{"atom": "H286", "bonds_angstrom": {"N6": 1.02}}, {"atom": "H287", "bonds_angstrom": {"Al202": 1.906}}, {"atom": "N6", "bonds_angstrom": {"H286": 1.02, "Ga24": 1.946, "Ga20": 1.954, "Ga27": 1.955}, "bond_angles_degrees": [105.1, 105.5, 107.3, 112.2, 112.3, 113.7]}]}, "near_atoms_in_HSE06_angstrom": {"start": {"H287": [0.0, 0.0, 0.0], "H286": [-0.1, -0.65, 0.38], "O219": [0.33, 1.77, -0.57], "N6": [-0.28, -0.79, 2.32], "Al179": [1.91, 1.6, 0.05], "O249": [-2.12, -1.45, -0.55], "O216": [1.26, -2.37, -0.22], "Al202": [-1.25, 2.43, -0.3], "O210": [2.82, 0.05, -0.44], "O229": [-0.13, -1.28, -2.59], "Ga20": [-1.67, 0.54, 2.51], "Ga24": [1.52, -0.22, 2.7], "N10": [1.94, 1.5, 1.94], "N7": [-1.22, 2.28, 1.8], "Al259": [2.73, -1.58, 0.29], "Al188": [-3.33, -0.13, -0.17], "Al194": [-1.97, -1.41, -2.49], "O243": [-3.07, 1.71, -0.29], "N15": [2.79, -1.54, 2.11], "Ga27": [-0.71, -2.64, 2.67], "O221": [-3.1, 0.03, -2.25], "O265": [-1.7, 2.72, -2.17], "N35": [-1.63, 0.49, 4.51], "N39": [1.5, -0.26, 4.63], "Ga51": [-0.3, -0.78, 5.19], "N42": [-0.72, -2.59, 4.61]}, "top, those over 0.1 Å from the start": {}, "end, those over 0.1 Å from the start": {"H287": [-0.87, 0.48, -0.31], "H286": [-0.23, -0.85, 1.06], "O219": [0.34, 1.66, -0.56], "N6": [-0.26, -0.8, 2.08]}}, "run_times": ["r²SCAN relaxation in our DFT code (285 atoms): 92 s on 16 vCPUs (AMD EPYC).", "r²SCAN single point with a search for lower states in our DFT code, 4 runs (284 to 286 atoms): 141 to 419 s each on 16 vCPUs (AMD EPYC, Intel Xeon).", "sketches of the reaction's routes from a model of springs: 5 s on 2 vCPUs (Intel Xeon).", "searches for saddles and their ends with a learned potential, and not DFT (286 atoms): 14 s on one shared H100.", "search of the reaction's routes with the learned potential PET-MAD (286 atoms): 988 s on 16 vCPUs (Intel Xeon).", "r²SCAN single point in our DFT code, 2 runs (286 atoms): 84 to 87 s each on 16 vCPUs (AMD EPYC, Intel Xeon).", "r²SCAN relaxation of a reaction's end in our DFT code, 4 runs (284 to 286 atoms): 135 to 583 s each on 16 vCPUs (AMD EPYC, Intel Xeon).", "r²SCAN elastic band in our DFT code (286 atoms): 1,084 s on 32 vCPUs (Intel Xeon).", "HSE06 relaxation in our DFT code (285 atoms): 342 s on 16 vCPUs (AMD EPYC).", "HSE06 single point with a search for lower states in our DFT code (285 atoms): 611 s on 32 vCPUs (AMD EPYC).", "HSE06 relaxation of a reaction's end in our DFT code, 4 runs (284 to 286 atoms): 21 to 50 s each on one H200.", "HSE06 elastic band in our DFT code (286 atoms): 133 s on one H200.", "HSE06 single point with a search for lower states in our DFT code, 3 runs (284 to 286 atoms): 39 to 42 s each on one H200.", "HISS single point with a search for lower states in our DFT code, 3 runs (284 to 286 atoms): 49 to 53 s each on one H200.", "HISS single point with a search for lower states in our DFT code (285 atoms): 607 s on 32 vCPUs (AMD EPYC).", "RPBE single point with a search for lower states in our DFT code, 4 runs (284 to 286 atoms): 224 to 323 s each on 16 vCPUs (Intel Xeon).", "r²SCAN+rVV10 single point with a search for lower states in our DFT code, 4 runs (284 to 286 atoms): 249 to 705 s each on 16 vCPUs (AMD EPYC, Intel Xeon).", "LC-ωPBE single point with a search for lower states in our DFT code, 4 runs (284 to 286 atoms): 69 to 95 s each on one H200.", "r²SCAN displacements of hydrogen in our DFT code, 2 runs (286 atoms): 682 to 1,212 s each on 16 vCPUs (AMD EPYC, Intel Xeon)."]}